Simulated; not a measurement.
{"series": "Knocking O, kicked with any ligands of its own, off tetragonal SrTiO₃, along the normal", "what_changes": "the face and its ending, and with them the slab", "about": "These values are gathered from the members' own records, and the series may have further members that aren't given here. A pair of members is compared in the methods that have both. The methods disagree on it if two put it in opposite orders, each by more than any stated margin, and it's otherwise too close to tell if one is within that margin. Signs are counted likewise. A percentage is null where the mean size is within the margin. Agreement between methods doesn't show that they're right.", "quantities": [{"quantity": "the least kick that takes it off, in eV", "methods_and_checks": ["Molecular dynamics in r²SCAN in VASP, on few k-points, with each threshold found to within 3%. Where surfaces are compared, each has one site, chosen for its few bonds to the host, and beside a foreign atom if any is. It needn't be the easiest site. A group's atoms all get the same velocity, and the threshold for a recoil of just one of them could be quite different. A sample was searched again in other functionals. Three thresholds in r²SCAN were checked against electron-beam damage. A threshold's largest part is the energy to free an atom, which was checked by 24 elements' cohesive energies, without zero-point or spin–orbit terms. In r²SCAN those are a mean of 0.36 eV (6%) off, and the differences between elements 0.51 eV (25%), of which 94% have the right sign. The three thresholds meet the marks that were set beforehand, and those differences miss theirs, of 20%. Neither check has a surface of this sort, so it's unchecked."], "members": [{"member": "bare tetragonal SrTiO₃(001), SrO-ended: O from atom 88, with 5 bonds to Sr and Ti", "note": "Its own record lists doubts.", "r²SCAN": 9.59}, {"member": "bare tetragonal SrTiO₃(001), TiO₂-ended: O from atom 88, with 4 bonds to Sr and Ti", "r²SCAN": 9.96}]}, {"quantity": "the frozen removal energy, in eV", "methods_and_checks": ["In VASP, on few k-points. The energy to take the kicked atoms far away with every atom frozen, theirs and the slab's, as single points on the r²SCAN structure. The slab and the free atoms are each neutral, and each the lowest that a few starting spins led to. The other methods start from r²SCAN's electronic states, and only rVV10 has long-range dispersion. Nothing relaxes, so it's more than a desorption energy. It can't be measured."], "members": [{"member": "bare tetragonal SrTiO₃(001), SrO-ended: O from atom 88, with 5 bonds to Sr and Ti", "note": "Its own record lists doubts.", "r²SCAN": 8.69, "r²SCAN+rVV10": 8.76, "PBEsol": 8.88, "RPBE": 8.07, "HSE06": 8.3}, {"member": "bare tetragonal SrTiO₃(001), TiO₂-ended: O from atom 88, with 4 bonds to Sr and Ti", "r²SCAN": 8.81, "r²SCAN+rVV10": 8.91, "PBEsol": 9.06, "RPBE": 8.08, "HSE06": 8.45}], "agreement": {"margin": 0.1, "all methods": {"on_each_member's_sign": {"agree": 2, "disagree": 0}, "on_each_pair's_order": {"agree": 0, "disagree": 0, "too_close_to_tell": 1}}, "r²SCAN+rVV10 against r²SCAN": {"on_each_member's_sign": {"agree": 2, "disagree": 0}, "on_each_pair's_order": {"agree": 1, "disagree": 0}, "mean_difference": 0.085, "mean_absolute_difference_as_percent_of_the_mean_size": 1.0, "mean_absolute_difference_in_changes_between_members_as_percent_of_their_mean_size": 25.0}, "PBEsol against r²SCAN": {"on_each_member's_sign": {"agree": 2, "disagree": 0}, "on_each_pair's_order": {"agree": 1, "disagree": 0}, "mean_difference": 0.22, "mean_absolute_difference_as_percent_of_the_mean_size": 2.5, "mean_absolute_difference_in_changes_between_members_as_percent_of_their_mean_size": 50.0}, "RPBE against r²SCAN": {"on_each_member's_sign": {"agree": 2, "disagree": 0}, "on_each_pair's_order": {"agree": 0, "disagree": 0, "too_close_to_tell": 1}, "mean_difference": -0.675, "mean_absolute_difference_as_percent_of_the_mean_size": 7.7, "mean_absolute_difference_in_changes_between_members_as_percent_of_their_mean_size": 91.7}, "HSE06 against r²SCAN": {"on_each_member's_sign": {"agree": 2, "disagree": 0}, "on_each_pair's_order": {"agree": 1, "disagree": 0}, "mean_difference": -0.375, "mean_absolute_difference_as_percent_of_the_mean_size": 4.3, "mean_absolute_difference_in_changes_between_members_as_percent_of_their_mean_size": 25.0}}}]}